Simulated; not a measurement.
{"formula": "Sr3In2O5Br2", "space_group": "I4/mmm", "property": "spin–orbit splittings at the band edges", "method": {"name": "r²SCAN with spin–orbit coupling", "program": "dft", "known_error": "In our tests on 11 semiconductors with no atom heavier than tellurium, r²SCAN's split-off energies were typically 5% under the measured ones (in Carrier and Wei, arXiv:cond-mat/0403409), while its gaps are usually too narrow, and its spin splittings have had only one test against measurement (Sakano et al., arXiv:1205.3005)."}, "notes": ["The bands, and so the gap, were made self-consistent with spin–orbit coupling, with no atom moved.", "The crystal has an inversion, which with time reversal keeps every level twofold, so no band's spins are split.", "Coordinates of k are in the reciprocal axes of the conventional cell.", "The remaining notes are on the crystal's structure and ground state.", "The gap of an oxide of Zn, Cd, In or tetravalent Sn in r²SCAN+rVV10 is often half the real one."], "caution": "The crystal's structure or ground state is in some doubt; see the notes after the results.", "structure": {"cell": {"a": 4.171, "c": 25.04}, "sites": [["Sr", "2a", 0, 0, 0], ["Sr", "4e", 0, 0, 0.1529], ["In", "4e", 0, 0, 0.4178], ["O", "2b", 0, 0, 0.5], ["O", "8g", 0, 0.5, 0.093], ["Br", "4e", 0, 0, 0.2952]], "relaxed_in": "r²SCAN+rVV10", "starting_structure": "a calculated one from the Alexandria database"}, "values": {"r²SCAN_gap_without_the_coupling_eV": 2.47, "r²SCAN_gap_with_the_coupling_eV": 2.47, "valence_top_at": "near k = (0.5, 0.5, 0.08)", "conduction_bottom_at": "Γ", "valence_spin_splitting_meV": 0, "valence_spin_splitting_coefficient_α_eV_Å": 0, "conduction_spin_splitting_meV": 0, "conduction_spin_splitting_coefficient_α_eV_Å": 0}, "ground_state": {"method": "r²SCAN+rVV10", "program": "dft", "energy_above_hull_meV_per_atom": 49, "magnetic_order": "none"}, "notes_on_the_results": {"notes": ["Without the coupling, neither edge is a threefold level that lies clear of the other bands, so no split-off energy is given.", "The remaining notes are on the crystal's structure and ground state.", "The crystal's strongest bonds, judged by their lengths, formed layers before its relaxation, and now form a three-dimensional network."]}, "run_times": {"this_property": ["r²SCAN single point, 2 runs (12 atoms): 11 s (49 k-points) and 20 s (243 k-points) on 4 vCPUs (Intel Xeon).", "r²SCAN single point with band energies, 2 runs (12 atoms, 49 k-points): 14 s (bands at 11 k-points) and 21 s (bands at 45 k-points) on 4 vCPUs (Intel Xeon).", "r²SCAN+SOC single point with band energies (12 atoms, 49 k-points, with a search for the band edges over many further k-points): 23 s on 16 vCPUs (Intel Xeon).", "Together these used 11 vCPU-minutes."]}}